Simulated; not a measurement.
{"formula": "RbZn4(BO3)3", "space_group": "P2/c", "property": "pair of antisites", "of": {"defect": "B and Zn on each other's sites", "charge": 0}, "method": {"name": "r²SCAN supercell, relaxed in a fixed cell", "program": "dft", "known_error": "It wasn't checked against measurement; in our tests larger cells changed it by up to 0.52 eV, and may change it by more where the two atoms aren't neighbours or leave their sites."}, "notes": ["Two nearby atoms of unlike elements, from among B, Rb and Zn, were exchanged in a supercell of 136 atoms that repeats every 12.1 Å, and all atoms were relaxed in the fixed cell.", "Only the neutral defect was calculated, though in a crystal with a gap a charged one may cost less.", "An element's sites are numbered in the order in which the structure lists them.", "The remaining notes are on the crystal's structure and ground state.", "The gap in r²SCAN is typically 20 to 30% too narrow, by our tests."], "values": {"energy_to_exchange_two_nearby_atoms_eV": 2.04}, "structure": {"cell": {"a": 6.854, "b": 5, "c": 12.696, "beta": 92.46}, "sites": [["Rb", "2e", 0, 0.2289, 0.25], ["Zn", "4g", 0.209, 0.3348, 0.5609], ["Zn", "4g", 0.487, 0.1494, 0.1246], ["B", "2f", 0.5, 0.6538, 0.25], ["B", "4g", 0.1897, 0.1531, 0.9535], ["O", "2f", 0.5, 0.3773, 0.25], ["O", "4g", 0.0436, 0.2525, 0.8914], ["O", "4g", 0.2628, 0.1057, 0.4381], ["O", "4g", 0.2737, 0.2956, 0.0378], ["O", "4g", 0.4065, 0.2087, 0.669]], "relaxed_in": "r²SCAN", "starting_structure": "a measured one from the Crystallography Open Database"}, "ground_state": {"method": "r²SCAN", "program": "dft", "energy_above_hull_meV_per_atom": 4, "magnetic_order": "none"}, "notes_on_the_results": {"notes": ["The cheapest pair that stays exchanged is B2–Zn1 (2.88 Å), whose exchange takes 2.04 eV.", "The mean distance to the atoms that were nearest to each site goes from 1.38 to 1.87 Å with Zn on B2's site (3 O) and from 1.95 to 1.50 Å with B on Zn1's site (4 O, which end at 1.37 to 1.57 Å). The distances that shorten by 0.4 Å or more, to under 3.6 Å, are 1 B–O from 1.90 to 1.37 Å, 3 B–O from 1.97 to 1.54 Å, 1 B–Zn from 3.28 to 2.82 Å, 1 O–Zn from 3.29 to 2.58 Å, 1 O–Zn from 3.05 to 2.60 Å, 1 O–Zn from 3.86 to 3.32 Å and 12 more, which may include new bonds. In all, 2 O move by 0.7 to 1.0 Å.", "The crystal's gap in r²SCAN is 3.44 eV, and the swap leaves 2.0 electrons in it, about 0.4 eV above the valence band.", "A learned potential (PET-OMat) gave DFT its first guesses, and found no other low minimum by pushing the atoms around this pair, leaving aside any in which it goes back. Also relaxed: B1–Zn1 (3.05 Å), 0.27 eV higher; B1–Zn2 (2.98 Å), 0.28 eV higher; B2–Zn1 (2.90 Å), 0.46 eV higher; B1–Zn2 (2.94 Å), 0.56 eV higher; B2–Zn2 (2.91 Å), 0.68 eV higher; B2–Zn2 (2.89 Å), 0.69 eV higher; B2–Zn1 (2.79 Å), 0.77 eV higher; B2–Rb (3.42 Å), 5.46 eV higher; B2–Rb (4.20 Å), 6.31 eV higher. B1–Rb (4.03 Å) doesn't count, since on relaxing one of the two atoms goes back to its own site. B2–Rb (4.20 Å), which is much dearer, fails a check, so its own energy is unsure. Of the 64 atoms over 5.0 Å away, it moves 2 by more than the 0.5 Å that is allowed. The largest such move is Zn's 0.80 Å, so the supercell may be too small for it, or the crystal unstable. Further pairs were relaxed only with that potential, which puts Rb–Zn1 (3.59 Å), Rb–Zn2 (3.78 Å), Rb–Zn2 (3.82 Å) and 2 more higher, though it can misrank them, but can't rule out B2–Rb (4.05 Å)."]}, "run_times": {"this_property": ["The learned potential PET-OMat, relaxations of a supercell with an antisite pair, 2 runs (136 atoms): 4.5 min (15 defect positions) and 5.4 min (2 defect positions) on 16 vCPUs.", "r²SCAN relaxation in a fixed cell, 13 runs (136 atoms, 4 k-points): from 36 s (6 steps) to 3.4 min (35 steps) on 16 vCPUs, summing to 15 min.", "r²SCAN single point, 25 runs: from 11 s (34 atoms, 48 k-points) to 74 s (136 atoms, 4 k-points, spin-polarised) on 16 vCPUs, summing to 20 min.", "r²SCAN single point (34 atoms, 16 k-points): 16 s on 4 vCPUs (AMD EPYC).", "Together these used 12 vCPU-hours.", "Its runs, timed or not, include those on the perfect crystal."]}}